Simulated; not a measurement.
{"formula": "Na7Co2O6", "space_group": "C2/c", "property": "relaxed structure and ground state", "method": {"name": "PBEsol", "program": "dft", "in_general": "The crystal is relaxed with density functional theory in a plane-wave PAW code, using PBEsol, a GGA functional, with spin. DFT starts from a learned potential's guess (PET-MAD or PET-OMat) where that lies near the starting structure, and from the starting structure too where the guess goes far. A few collinear magnetic orders are tried wherever a moment survives, and the relaxation keeps the starting symmetry unless such an order lowers it. All this is at 0 K, for perfectly ordered crystals, without zero-point energy, spin–orbit coupling, a Hubbard U or long-range dispersion forces.", "caveats": ["The ground state's runs didn't search the filling of the open d or f shell, so a state of lower energy, perhaps with a gap, may have been missed."]}, "values": {"volume_Å3_per_atom": 14.08, "density_g_per_cm3": 2.95, "formation_energy_eV_per_atom": -1.244, "band_gap_eV": 0.0, "magnetic_order": "antiferromagnetic", "net_spin_moment_μB_per_formula_unit": 0.0, "largest_atomic_spin_moment_μB": 2.32}, "structure": {"cell": {"a": 14.707, "b": 5.704, "c": 10.439, "beta": 105.27}, "sites": [["Na", "4e", 0, 0.0769, 0.25], ["Na", "8f", 0.0595, 0.3598, 0.6476], ["Na", "8f", 0.1686, 0.4103, 0.4058], ["Na", "8f", 0.2245, 0.036, 0.8076], ["Co", "8f", 0.1253, 0.1149, 0.0384], ["O", "8f", 0.0944, 0.2299, 0.8747], ["O", "8f", 0.1212, 0.2724, 0.188], ["O", "8f", 0.1757, 0.1718, 0.5838]], "relaxed_in": "PBEsol", "starting_structure": "a measured one from the Crystallography Open Database", "before_relaxation": {"space_group": "C2/c", "cell": {"a": 14.603, "b": 5.813, "c": 10.586, "beta": 104.97}, "sites": [["Na", "4e", 0, 0.0718, 0.25], ["Na", "8f", 0.0603, 0.3633, 0.6507], ["Na", "8f", 0.167, 0.4054, 0.4053], ["Na", "8f", 0.2239, 0.0334, 0.806], ["Co", "8f", 0.1238, 0.1159, 0.039], ["O", "8f", 0.0958, 0.2322, 0.8764], ["O", "8f", 0.1205, 0.2742, 0.1872], ["O", "8f", 0.1733, 0.1696, 0.5803]]}}, "measured": ["Measured at an unlisted temperature: a = 14.603 Å, b = 5.813 Å, c = 10.586 Å and β = 104.97° (Sofin et al., Solid State Sciences 6, 1163, 2004; COD 1534980). The relaxed volume is 2.7% smaller. In the measured cell, the relaxed fractional coordinates put every atom within 0.05 Å of its measured place."], "notes_on_the_results": {"notes": ["Relaxed Na₇Co₂O₆: space group C2/c, 30 atoms in the primitive cell, 14.08 Å³ per atom, 2.95 g/cm³", "Neighbours: Na1 has 4 O (2 at 2.33 and 2 at 2.39 Å) [NaO₄, with angles of 86, 97, 123 and 125°]. Na2 and Na3 have 4 O at 2.26 to 2.41 Å [NaO₄, with angles of 87 to 130°]. Na4 has 5 O at 2.39 to 2.62 Å [distorted NaO₅ square pyramid]. Co has 3 O (1 at 1.77, 1 at 1.81 and 1 at 1.82 Å) [CoO₃ trigonal plane]. O1, O2 and O3 have 1 Co at 1.77 to 1.82 Å and 5 Na at 2.26 to 2.62 Å. The shortest Na–Co distance is 2.93 Å, Na–Na 2.93 Å and Co–Co 3.79 Å.", "Formation energy: −1.244 eV per atom, from bcc Na (space group Im-3m), ferromagnetic hcp Co (space group P6_3/mmc) and O₂ molecules.", "Magnetism: antiferromagnetic, with no net moment. Spins are opposed in all of the Co–Co pairs at 3.79 Å and in all at 4.25 Å. The spins form alternating (010) layers, 1.3 to 1.5 Å apart. The moments within atomic spheres, whose radii are about 0.4 of each atom's shortest bond and so grow with it, are Co ±2.32, O1 ±0.26, O2 ±0.25, O3 ±0.26 μB.", "This is the lowest state found from 11 collinear starts. On the structure relaxed from parallel spins, rougher runs with fewer k-points give the states these energies in meV per Co, by the share of Co–Co pairs that are opposed: this order (all at 3.79 Å, all at 4.25 Å and all at 5.38 Å), −10.3; all at 3.79 Å, none at 4.25 Å and none at 5.38 Å, −6.3; none at 3.79 Å, all at 4.25 Å and all at 5.38 Å, −4.9; half at 3.79 Å, half at 4.25 Å and half at 5.38 Å, −1.5; parallel, 0. With the full k-points, and relaxed only where that promised a gain, this state lies 10.3 meV per Co below parallel spins. Relaxing this order promised next to no gain, so its structure is the one to which the parallel start relaxed. The list leaves out further states, from −1.0 up.", "Band gap (PBEsol): none, or under 0.05 eV. Its Fermi level lies less than 0.1 eV above a gap of about 0.5 eV, with 2 electrons between them for every 30 atoms. The density of states at the Fermi level, averaged over about 0.1 eV, is 0.64 per eV per atom."]}, "run_times": {"this_calculation": ["The learned potential PET-OMat, first guess at the structure, which DFT may not use (30 atoms): 11 s on 4 vCPUs (AMD EPYC).", "PBEsol single point, 2 runs (30 atoms): 13 s (72 k-points, light settings) and 21 s (24 k-points, spin-polarised) on 4 vCPUs (AMD EPYC).", "PBEsol single point, 13 runs (spin-polarised): from 11 s (30 atoms, 72 k-points, light settings) to 88 s (30 atoms, 240 k-points) on 16 vCPUs, summing to 5.8 min.", "PBEsol relaxation (30 atoms, 108 k-points, spin-polarised, 6 steps): 26 s on 16 vCPUs (AMD EPYC).", "PBEsol single point with band energies (30 atoms, 240 k-points, bands at 166 k-points, spin-polarised): 91 s on 16 vCPUs (AMD EPYC).", "Together these used 2.1 vCPU-hours."]}}